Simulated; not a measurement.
{"subject": "Segregation of Sb in place of Si to the coincidence interface of C54 TiSi2(001) with N-terminated TiN(111)", "series": ["Guests in place of Si at the coincidence interface of C54 TiSi2(001) with N-terminated TiN(111), in which the guest changes", "Sb in place of Si at the interfaces of TiSi2 (C54), in which the other material or the faces that meet changes"], "method": "Plane-wave PAW r²SCAN, at a cutoff of 510 eV, with no spin–orbit coupling, zero-point energy or entropy. The periodic cell has 253 sites and one guest for every 1.38 nm² of the interface, 12.6 Å from its images. Its size is fixed, and its second interface, whose atoms are held, is 11.9 Å away across the TiSi2. The learned potential PET-MAD proposed forms at the interface from 114 starts. r²SCAN relaxed 8 of those forms, mostly the likeliest to be lowest. The perfect crystal, in a cell of 96 sites, was searched likewise. Throughout, the perfect crystal included, the guest replaces one Si atom. It may prefer another sort of site, which isn't compared here. A guest beside a vacancy wasn't tried, and a large one may lie lower there. Nor was it tried on the sites of the TiN or inside that, where it may lie lower. Relaxations ran to 0.015 eV/Å, looser than the program's default, on 4 k-points with a Gaussian smearing of 0.25 eV. Each energy is a single point on 21 k-points, at a smearing of 0.15 eV, with a search for lower electronic states, extrapolated to no smearing. In those the program solves a few k-points and interpolates to the rest, which isn't its default, and the search's trials take a coarser mesh. The other cells' meshes are about as dense. The other methods are such single points on r²SCAN's lowest structures, scaled to their own volume of TiSi2: PBEsol (480 eV, lengths × 0.996) and RPBE (480 eV, lengths × 1.0114). Neighbours are an element's atoms up to 1.25 times as far as its nearest. A segregation energy is a form's energy less that of the guest's lowest form in the perfect crystal, so a negative one means that the interface binds it. Whether the guest would dissolve or precipitate isn't tested.", "known_errors": "In our tests on 6 cases at interfaces, twice the area moved the lowest segregation energy by 0.04 eV on average (8% of the mean size, and at most 0.11 eV), and the change in the work of separation by 0.07 eV on average (8% of the mean size, and at most 0.18 eV). Harder searches on other potentials found a form over 0.05 eV lower, in the bulk or at the interface, in none of 20 random cases, and on the faces in 4 of 20. None of those tests had a compound wire or SiO2. ", "lab_check": "Too few measurements could be compared to pass or fail our segregation energies at interfaces. Against the only one, a loosely measured enthalpy at Al's interface with Al₂O₃, r²SCAN bound the guest too weakly, by 57% of the measured size.", "clean_interface": {"method": "r²SCAN", "surface_cells_of_wire_and_partner": [7, 19], "angle_between_their_shortest_lattice_vectors_deg": 4.2, "wire_strain_percent": 0, "partner_principal_strains_percent": [-3.1, -3.6], "wire_thickness_A": 11.9, "partner_thickness_A": 9.1, "wire_atoms_in_a_full_layer": 21, "wire_atoms_added_at_the_interface": -6, "wires_outer_layers": [{"atoms": 15, "spacing_from_the_partners_first_layer_A": 1.25}], "pairs_across_the_interface": {"Si-N": {"shortest_A": 1.71, "within_2.18_A": {"pairs_per_nm2": 8.7, "mean_A": 1.79}}, "Si-Ti": {"shortest_A": 2.63, "within_3.25_A": {"pairs_per_nm2": 7.3, "mean_A": 2.9}}, "Ti-N": {"shortest_A": 1.96, "within_2.77_A": {"pairs_per_nm2": 17.4, "mean_A": 2.04}}, "Ti-Ti": {"shortest_A": 2.81, "within_3.84_A": {"pairs_per_nm2": 17.4, "mean_A": 2.94}}}, "parted_face": "The faces keep the interface's own arrangement or number of atoms, so they aren't both perfect.", "work_of_adhesion_against_a_perfect_face_J_m2": 3.46, "work_of_parting_one_layer_within_the_wire_J_m2": 2.88, "doubts": ["Some of these results are doubtful; see the notes after them."], "found_by": "learned potentials' searches over translations and the number of the wire's formula units, with the lowest forms relaxed in r²SCAN. The orientation and termination were chosen, and the interface was kept sharp.", "antisites": "The clean interface already has Ti on a site of the crystal's Si (0.5 Å from the plane) and Si on sites of the crystal's Ti (2.7 to 3.0 Å from the plane). Sites here are named by their atoms in the clean cell. So a guest or vacancy in such an atom's place is really on the other sublattice, and its binding includes that antisite's removal, while the other element in its place restores the crystal's order.", "notes_on_the_results": {"doubts": ["At this strain the bare N-terminated face is metastable. "]}}, "in_the_perfect_crystal": [{"form": "in place of Si", "r²SCAN": {"site_without_the_guest": {"neighbours": "5 Si at a mean 2.66 Å and 5 Ti at a mean 2.67 Å", "Voronoi_volume_A3": 13.9}, "guest_to_neighbours_A": {"Ti": [2.62, 2.62, 2.77, 2.77, 2.83], "Si": [2.68, 2.68, 2.79, 2.89, 2.9, 3.21, 3.21, 3.21, 3.21]}, "guest_Voronoi_volume_A3": 15.3, "largest_move_of_the_host_A": 0.17, "guest_Bader_charge_e": -0.59}}], "at_the_interface": [{"form": "in place of Si, 2.6 Å from the plane", "such_places_per_nm2": 0.73, "r²SCAN": {"site_without_the_guest": {"neighbours": "5 Si at a mean 2.63 Å and 3 Ti at a mean 2.60 Å", "Voronoi_volume_A3": 15.9}, "guest_off_that_site_A": 0.35, "guest_to_neighbours_A": {"Si": [2.69, 2.9, 2.91, 2.93, 3.13, 3.22, 3.25], "Ti": [2.77, 2.82, 2.88], "N": [3.33, 3.58, 3.78, 4.02]}, "guest_Voronoi_volume_A3": 19.8, "largest_move_of_the_host_A": 1.2, "guest_Bader_charge_e": -0.32, "segregation_energy_eV": -0.86}}, {"form": "in place of Si, 2.2 Å from the plane", "such_places_per_nm2": 0.73, "r²SCAN": {"site_without_the_guest": {"neighbours": "3 Si at a mean 2.48 Å, 6 Ti at a mean 2.99 Å and 4 N at a mean 3.49 Å", "Voronoi_volume_A3": 16.3}, "guest_off_that_site_A": 0.36, "guest_to_neighbours_A": {"Si": [2.56, 2.79, 2.9, 3.07], "Ti": [2.86, 2.87, 3.01, 3.03, 3.32], "N": [3.09, 3.47, 3.62]}, "guest_Voronoi_volume_A3": 18.7, "largest_move_of_the_host_A": 0.99, "guest_Bader_charge_e": -0.4, "segregation_energy_eV": -0.68}}, {"form": "in place of Si, 2.6 Å from the plane", "such_places_per_nm2": 0.73, "r²SCAN": {"site_without_the_guest": {"neighbours": "6 Si at a mean 2.66 Å and 3 Ti at a mean 2.74 Å", "Voronoi_volume_A3": 16.0}, "guest_to_neighbours_A": {"Si": [2.74, 2.78, 2.79, 2.95, 3.0, 3.06, 3.22, 3.26], "Ti": [2.76, 2.79, 2.85, 3.3], "N": [3.29, 3.69, 3.93, 4.0]}, "guest_Voronoi_volume_A3": 18.2, "largest_move_of_the_host_A": 0.31, "guest_Bader_charge_e": -0.33, "segregation_energy_eV": -0.57}}, {"form": "in place of Si, 3.0 Å from the plane (the roomiest site)", "such_places_per_nm2": 0.73, "r²SCAN": {"site_without_the_guest": {"neighbours": "5 Si at a mean 2.61 Å and 4 Ti at a mean 2.95 Å", "Voronoi_volume_A3": 16.6}, "guest_to_neighbours_A": {"Si": [2.59, 2.61, 2.91, 2.92, 3.14, 3.15], "Ti": [2.78, 2.97, 3.08, 3.12]}, "guest_Voronoi_volume_A3": 18.6, "largest_move_of_the_host_A": 0.38, "guest_Bader_charge_e": -0.44, "segregation_energy_eV": -0.53}}, {"form": "in place of Si, 2.6 Å from the plane", "such_places_per_nm2": 0.73, "r²SCAN": {"site_without_the_guest": {"neighbours": "3 Si at a mean 2.48 Å, 5 Ti at a mean 2.71 Å and 1 N at a mean 3.29 Å", "Voronoi_volume_A3": 15.0}, "guest_to_neighbours_A": {"Si": [2.63, 2.73, 2.97, 3.07], "Ti": [2.67, 2.7, 2.79, 2.81, 2.86], "N": [3.25]}, "guest_Voronoi_volume_A3": 17.4, "largest_move_of_the_host_A": 0.68, "guest_Bader_charge_e": -0.78, "segregation_energy_eV": -0.4}}, {"form": "off its site, 2.2 Å from the plane, with one Si site left empty 1.7 Å away", "such_places_per_nm2": 0.73, "r²SCAN": {"site_without_the_guest": {"neighbours": "6 Si at a mean 2.56 Å, 4 Ti at a mean 2.67 Å and 1 N at a mean 3.26 Å", "Voronoi_volume_A3": 13.3}, "guest_off_that_site_A": 1.7, "guest_to_neighbours_A": {"Ti": [2.62, 2.63, 2.74], "Si": [2.63, 2.7, 3.14, 3.14, 3.21], "N": [3.2, 3.32, 3.48]}, "guest_Voronoi_volume_A3": 19.6, "largest_move_of_the_host_A": 1.85, "guest_Bader_charge_e": -0.49, "segregation_energy_eV": 0.02}}, {"form": "off its site, 1.7 Å from the plane, with one Si site (the tightest) left empty 2.2 Å away", "such_places_per_nm2": 0.73, "r²SCAN": {"site_without_the_guest": {"neighbours": "2 N at a mean 1.79 Å", "Voronoi_volume_A3": 11.6}, "guest_off_that_site_A": 2.23, "guest_to_neighbours_A": {"Si": [2.53, 2.61, 2.7, 2.78], "Ti": [2.63, 2.75, 2.92, 3.13], "N": [2.72, 3.06, 3.33]}, "guest_Voronoi_volume_A3": 16.8, "largest_move_of_the_host_A": 1.32, "guest_Bader_charge_e": -0.46, "segregation_energy_eV": 1.39}}], "lowest_form": {"segregation_energy_eV": {"r²SCAN": -0.86, "PBEsol": -0.87, "RPBE": -0.86}, "agreement": "The methods agree on the sign. In r²SCAN, PBEsol and RPBE the interface binds the guest. They span 0.01 eV, or 1% of the largest."}, "cohesion": {"method": "The cell is parted between its two materials by 13 Å of vacuum, with a dipole correction, and relaxed. The change in the work of separation is the guest's energy on the faces less that in its lowest form at the interface (Rice and Wang's measure), so a positive one strengthens it and a negative one embrittles it. This is ideal brittle parting, with no plasticity, and it matters only as far as the guest gathers there. r²SCAN relaxed 7 of the potential's forms on the faces. The two materials stay joined at the cell's second interface.", "lab_check": "This sort missed its lab check, of the sign of a guest's effect on adhesion. With the guest in the lowest form that counted on either face, r²SCAN (in some cases r²SCAN+rVV10) had the right sign in 12 of 13 cases where it lowers a measured adhesion, and in 6 of 11 where it raises one (3 of 11 before we found values on oxides' faces unsound, and stopped counting them). With the guest kept on the wire's face those were 9 of 13 and 9 of 11. Most of the measurements are loose, and a bare face can be far more reactive than a real one.", "doubts": ["Some of these results are doubtful; see the notes after them."], "with_the_guest_on_the_face_of_the_wire": {"form": "in place of Si, 0.4 Å beyond the outermost plane of the face of TiSi2", "r²SCAN": {"site_without_the_guest": {"neighbours": "1 Si at a mean 2.31 Å and 3 Ti at a mean 2.56 Å"}, "guest_off_that_site_A": 0.44, "guest_to_neighbours_A": {"Si": [2.6], "Ti": [2.8, 2.84, 2.89]}, "largest_move_of_the_host_A": 0.24, "guest_Bader_charge_e": -0.83, "change_in_work_function_eV": 0.0, "segregation_energy_eV": -2.16}, "change_in_work_of_separation_eV_per_guest": {"r²SCAN": -1.3, "PBEsol": -1.13, "RPBE": -1.21}, "at_this_coverage": {"r²SCAN": {"J_m2": -0.15, "percent_of_the_clean_work": -3.5}}, "agreement": "The methods agree on the sign. In r²SCAN, PBEsol and RPBE it lowers the work of this parting, which may not be the easiest. They span 0.17 eV, or 13% of the largest."}, "with_the_guest_on_the_face_of_the_other_material": "No form there counted, so there's no value, though that parting may be the easier one.", "notes_on_the_results": {"doubts": ["In r²SCAN and RPBE, on the faces, the cell without the guest is magnetic, which may be an artefact.", "The clean TiSi2 parts more easily within itself, so this isn't where the joint would break, and its own atoms may also gain by staying on the other face.", "So its faces are metastable, and the value of a guest that disturbs them is unsure by up to about 3.9 eV."]}}, "structure": {"about": "The lowest form at the interface, relaxed in r²SCAN, in Å, from the guest outwards. The interface is normal to z.", "cell": [[11.873, 4.132, 0.0], [2.315, 12.397, 0.0], [0.306, 0.094, 21.004]], "atoms": "Sb 0.00 0.00 0.00; Si 0.02 -2.63 -0.55; Ti -2.45 -1.22 -0.43; Ti 2.43 -1.40 -0.33; Ti 0.04 -1.21 -2.61; Si 2.54 1.37 -0.28; Si -0.13 1.48 -2.50; Si 0.53 2.86 -0.33; Si -2.49 -0.22 1.88; Si -2.87 1.48 0.00; Si 1.59 -1.97 2.04; N -1.22 -0.23 3.09; Si -2.29 0.14 -2.54; Si 2.43 0.10 -2.47; N 1.79 -0.53 3.06; Ti -0.85 3.01 1.91; N 0.55 2.17 3.04; Ti 3.34 0.24 1.90; N 0.21 -2.93 2.76; Ti 2.06 2.88 1.92; Si -2.03 -3.80 -0.23; Si -1.90 3.91 -0.25; Si -2.35 -2.62 -2.57; Ti 0.20 -1.12 4.22; Si 2.40 -2.63 -2.54; Ti 2.31 2.85 -2.39; Si -3.15 -2.71 1.49; Si 2.06 -3.91 -0.48; Ti -2.46 2.81 -2.45; Ti -0.96 1.45 4.23; N -2.35 2.43 3.08; Si -0.59 -4.24 1.78; Si 4.70 0.17 -0.32; Si 0.09 -4.00 -2.57; Ti 1.86 1.20 4.23; Ti 1.17 0.76 -4.61; Si -4.82 -0.07 -0.42; Si -0.06 4.28 -2.39; N -3.91 0.00 2.96; Si -1.23 -0.57 -4.72; N -2.74 -2.64 3.19; N 3.49 1.96 3.07; Si 2.51 4.38 -0.20; N 2.92 -3.00 2.96; Si 3.52 -3.49 1.34; Ti -2.64 -0.98 4.37; Si 1.26 -1.95 -4.72; Si -1.18 2.16 -4.66; Ti -3.80 3.38 1.77; Ti -0.02 -5.38 -0.38; Si -4.79 -2.57 -0.26; Si 4.73 1.43 -2.45; Ti 4.74 2.82 -0.27; Ti 4.81 -1.33 -2.37; Ti -4.74 -1.31 -2.53; N 0.38 0.49 5.50; Ti 3.22 -1.40 4.30; Si 5.13 -2.15 0.20; N 4.68 -0.61 3.08; N -0.70 4.78 2.92; Si -4.86 1.29 -2.58; Si -4.99 2.75 -0.64; Ti -1.37 -3.57 4.31; Ti 0.63 3.87 4.31; Si 3.58 -0.64 -4.61; Ti -1.15 -3.33 -4.70; Si 1.10 3.52 -4.59; Ti 0.93 5.49 1.90; N 2.18 4.53 3.08; Ti -3.57 0.75 -4.65; Ti -3.78 1.69 4.24; Ti 1.55 -3.82 4.30; N -1.22 -1.91 5.51; Si 4.98 2.71 2.19; N 1.65 -2.13 5.48; N -2.48 0.73 5.54; Si -3.49 -1.96 -4.70; N -1.36 -5.21 3.04; Si 3.57 2.17 -4.60; Ti -2.18 4.09 4.25; Ti -2.34 -5.33 -2.45; N -0.87 3.11 5.53; N 3.26 0.27 5.55; Si 2.25 5.55 -2.46; Si -4.55 -3.85 -2.60; Ti 4.75 0.98 4.39; N 2.02 2.88 5.53; Ti 3.50 3.64 4.32; Ti 3.62 -3.37 -4.60; Si 1.21 -4.77 -4.64; Si 4.73 4.20 -2.46; Si -3.63 3.49 -4.56; Ti -1.21 4.92 -4.57; Ti -1.12 -0.25 6.74; N -5.68 -2.37 3.11; Ti -4.25 -3.40 4.26; Ti 1.78 -0.48 6.73; Ti -5.39 -0.77 4.37; Si 1.19 -0.62 -6.87; Si -2.56 -6.52 -0.29; Si -4.64 -5.21 -0.67; Ti -1.13 0.81 -6.92; Ti 0.52 2.18 6.75; N 0.05 -4.52 5.51; N -4.10 -1.73 5.58; Si 1.22 2.20 -6.69; Ti -5.65 -4.01 1.81; Si -1.16 -1.87 -6.83; Si 4.66 5.46 -0.26; N -4.35 -5.02 3.00; N 5.09 4.25 3.11; Ti 0.16 -2.85 6.76; Ti 4.47 -4.03 4.21; N -3.73 3.35 5.50; N 4.55 -2.35 5.54; Si -3.56 -4.74 -4.67; N -2.85 -4.31 5.51; Ti -2.37 2.40 6.78; Ti 3.52 4.90 -4.59; Si -1.17 3.54 -6.69; Si -1.11 -6.05 -4.63; Ti 1.22 -3.38 -6.84; Ti 3.57 0.76 -6.82; Si -3.61 -0.67 -6.83; Ti -2.72 -2.62 6.78; N 2.95 -4.73 5.50; N 0.74 5.51 5.52; Ti -3.00 -5.94 4.17; Ti 3.41 1.94 6.80; Ti 2.30 6.16 4.31; Si -3.50 2.22 -6.68; Ti -3.99 -0.02 6.83; N 4.92 2.67 5.58; Si 3.61 -2.00 -6.75; Ti 3.04 -3.05 6.77; N 0.28 -1.19 7.96; Si 4.03 6.92 1.46; N -0.99 1.45 7.98; Ti -4.46 -6.65 1.73; Ti -5.94 -3.32 -4.62; Si 5.84 3.52 -4.63; N 1.90 1.23 7.99; Ti 4.66 -0.68 6.84; Si 3.49 3.50 -6.73; Ti -0.74 4.78 6.81; Si -1.17 -4.73 -6.80; Ti 6.47 5.07 1.83; Ti 2.14 4.55 6.83; Ti -3.58 -3.38 -6.90; Ti 1.18 4.94 -6.79; N 3.67 5.27 5.54; N -2.59 -0.98 8.03; N 3.81 6.92 3.16; Ti -1.44 -5.25 6.75; N 3.14 -1.38 8.05; Ti 4.74 6.94 -2.43; Si -4.81 -6.95 -2.46; N -1.34 -3.60 7.98; N 0.62 3.84 8.03; N -5.72 -4.10 5.55; N 1.53 -3.79 7.99; Ti 5.22 5.98 4.23; N -3.85 1.65 8.02; Ti -5.57 -2.42 6.82; Si -5.90 -1.90 -6.76; Ti 0.38 0.48 9.17; Si 0.02 -0.09 -9.23; Ti -5.89 -5.76 4.20; Si -0.06 -2.61 -8.89; N -2.25 4.06 8.04; Si 2.41 1.74 -8.89; Ti 0.03 2.86 -8.93; Si -2.44 1.80 -8.90; N 4.77 1.01 8.06; Ti -1.19 -1.94 9.21; N 3.53 3.60 8.03; Ti 5.03 4.33 6.79; Ti -4.33 -5.04 6.82; Ti -2.44 -1.23 -9.15; Ti 2.48 -1.43 -9.12; Si -5.85 -6.07 -4.52; Ti -2.47 0.67 9.25; Ti 1.63 -2.12 9.27; N -4.23 -3.37 8.06; N -4.44 -6.66 5.52; Si -3.44 -6.12 -6.73; N -5.46 -0.75 8.06; Si 5.94 6.30 -4.63; Ti -0.88 3.09 9.29; Ti 3.24 0.31 9.31; Si 3.63 6.31 -6.73; Ti 2.00 2.91 9.27; N 6.67 6.69 3.01; Si -4.51 0.38 -8.83; Si -2.28 4.19 -8.70; N -5.90 -7.42 3.03; N 6.56 5.06 5.52; N 4.43 -3.98 8.01; Si 4.77 -0.38 -8.84; Si -5.96 -4.81 -6.60; Si 2.35 4.24 -8.87; Si 2.54 -4.09 -8.90; Si -2.47 -3.91 -9.13; Ti 0.06 -4.51 9.23; Ti 5.92 4.90 -6.82; Ti -4.07 -1.70 9.33; Ti 3.74 6.94 6.75; N 2.23 6.21 8.02; N -2.96 -5.97 8.05; N -1.00 -0.25 10.43; Ti 0.15 -5.44 -8.96; Ti -4.72 2.94 -8.91; Ti 4.68 2.83 -8.97; Ti -3.76 3.31 9.27; N 0.51 2.12 10.31; Ti -2.86 -4.29 9.23; Si -0.03 5.70 -8.93; Ti 4.50 -2.33 9.30; N 1.65 -0.37 10.49; Si -5.26 -2.96 -8.83; Ti 2.91 -4.71 9.24; N 0.16 -2.89 10.39; Ti 0.75 5.50 9.27; Ti 4.91 2.69 9.29; N -2.37 2.30 10.37; Si -7.02 -8.06 -2.45; N -1.07 4.66 -10.06; N 3.42 1.98 10.48; N -2.90 -2.80 -10.50; N 2.66 -3.14 -10.47; Ti 3.63 5.30 9.24; N 5.14 6.00 8.03; N -4.21 -0.17 -10.47; Ti -4.76 -5.43 -8.76; N 4.54 -0.60 10.47; N -5.84 -5.75 8.07; Si 4.69 5.46 -8.98; N -1.78 -5.36 -10.09; N 2.13 4.57 10.43; Ti -5.85 -7.49 -6.64; Ti 6.62 6.72 6.77; Ti -5.95 -7.40 6.77; Ti -5.75 -4.06 9.34; Si 5.89 7.61 -6.72; N -5.87 -2.40 -10.41; N 4.72 4.35 -10.45; N -4.31 -5.03 10.35; Ti -4.51 -6.68 9.34; Ti 6.55 5.06 9.29; N 3.75 6.97 10.32; Si -6.91 -6.91 -8.80; N 6.62 6.71 10.34; N -6.38 -7.55 -10.42"}, "run_times": ["relaxations with the learned potential PET-MAD, which propose the guest's sites, 3 runs (96 to 253 atoms): 73 to 1,802 s each on 16 vCPUs (AMD EPYC).", "r²SCAN relaxation, 2 runs (96 atoms): 71 to 88 s each on 8 vCPUs (AMD EPYC).", "r²SCAN single point, with a search for lower electronic states, in the DFT code, 2 runs (96 atoms): 318 to 547 s each on 8 vCPUs (AMD EPYC, Intel Xeon).", "PBEsol stresses of the perfect crystal, for its lattice, in the DFT code (6 atoms): 76 s on 16 vCPUs (AMD EPYC).", "PBEsol single point, with a search for lower electronic states, in the DFT code, 2 runs (96 atoms): 182 to 255 s each on 8 vCPUs (AMD EPYC).", "RPBE stresses of the perfect crystal, for its lattice, in the DFT code (6 atoms): 59 s on 16 vCPUs (AMD EPYC).", "RPBE single point, with a search for lower electronic states, in the DFT code, 2 runs (96 atoms): 148 to 242 s each on 8 vCPUs (AMD EPYC).", "r²SCAN relaxation, 14 runs (253 atoms): 21 to 51 s each on one H100.", "r²SCAN relaxation, 13 runs (253 atoms): 330 to 1,220 s each on 16 vCPUs (AMD EPYC, Intel Xeon, Intel Xeon 6975P-C).", "r²SCAN single point, with a search for lower electronic states, in the DFT code (253 atoms): 1,067 s on 32 vCPUs (AMD EPYC).", "r²SCAN single point, with a search for lower electronic states, in the DFT code, 11 runs (253 atoms): 57 to 163 s each on one H100.", "PBEsol single point, with a search for lower electronic states, in the DFT code, 4 runs (253 atoms): 35 to 71 s each on one H100.", "PBEsol single point, with a search for lower electronic states, in the DFT code (253 atoms): 901 s on 32 vCPUs (Intel Xeon).", "RPBE single point, with a search for lower electronic states, in the DFT code, 4 runs (253 atoms): 41 to 83 s each on one H100.", "RPBE single point, with a search for lower electronic states, in the DFT code (253 atoms): 505 s on 32 vCPUs (AMD EPYC).", "r²SCAN single point, with a search for lower electronic states, in the DFT code, in which at least one calculation stopped for want of memory (253 atoms): 2,854 s on 32 vCPUs (Intel Xeon)."]}